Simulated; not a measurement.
{"material": "amorphous SiO₂/largely crystalline HfO₂ with an oxide layer of 50% Cs and 50% Hg", "family": "dipole layers between amorphous silica and largely crystalline hafnia", "design": {"dopant": "Hg", "codopant": "Cs", "share": 50}, "added_cations_1e14_per_cm2": {"Cs": 3.63, "Hg": 3.63}, "method": "Learned potentials made this structure. NEP89 quenched the two films, and PET-MAD relaxed them, and then, with every mass set to 25 u, melted the middle of the stack at 5000 K, held it at 3200 K for 4.5 ps, cooled it to 1400 K in 9 ps and then to 100 K, and relaxed it. r²SCAN at 500 eV (PAW, Γ point, dipole correction) then relaxed it for up to 12 steps, towards 0.12 eV/Å. Atoms tagged 0 stayed where the potentials put them, and those tagged 2 moved as one body. The undoped stacks' and crystalline oxides' values were calculated beforehand in the DFT code, with the same PAW files. A threshold shift is the vacuum step of a blank, which is the same stack with a layer of HfO₂, less this stack's.", "check_against_measurements": "This method missed its check: for six elements, differences between mean shifts were 0.32 V off, where 0.25 was allowed and predicting no change gives 0.44. That supports a large change's direction, and not its size. The other quantities are unchecked. No measured shift was compared for Cs. No measured shift was compared for Hg.", "limits": "There is no silicon channel, gate metal or fixed charge, and the layer was put at the interface by hand. The potentials have no explicit long-range electrostatics. PET-MAD's energies favour large dipoles more than r²SCAN's do, so it probably exaggerates differences between layers. The slab's free faces can set its gap. The melt's height is fixed by an assumed volume for each oxide, which the added thickness mostly repeats.", "note": "This is one small glass. Its step scatters from glass to glass by 0.6 to 1.2 V, depending on the layer, so only the mean of many is a prediction. A state's shares are as the DFT code divides it among the atoms, and another division would give other shares.", "zero_of_the_shifts": "The blank only adds HfO₂ to HfO₂, which should shift nothing, yet its vacuum step lies 0.26 ± 0.05 V from that of the stack with no layer, for an unknown cause. So the zero of these shifts is unsure by about that much, and those from the blank were mostly more negative than the measured ones.", "threshold_shift_of_all_cells_V": {"mean": -1.656, "standard_error": 0.107, "cells": 99, "mean_from_the_stack_with_no_layer": -1.392}, "r2SCAN": {"vacuum_step_hafnia_less_silica_eV": -0.295, "slab_gap_eV": 0.345, "highest_filled_state_shares": {"O": 0.93, "Si": 0.04, "Hf": 0.0, "Hg": 0.0, "Cs": 0.02}, "lowest_empty_state_shares": {"O": 0.63, "Si": 0.0, "Hf": 0.02, "Hg": 0.34, "Cs": 0.01}, "threshold_shift_V": -0.673, "largest_force_left_eV_per_angstrom": 1.989, "dopants": {"Cs": {"effective_coordination_number": 5.86, "oxygen_bond_angstrom": 3.144, "share_of_its_oxygens_on_Si": 0.57, "share_of_its_oxygens_on_Hf": 0.48}, "Hg": {"effective_coordination_number": 2.3, "oxygen_bond_angstrom": 2.112, "share_of_its_oxygens_on_Si": 0.44, "share_of_its_oxygens_on_Hf": 0.56}}, "Si_O_Si_bridges": 45, "oxygens_on_one_Si": 6, "O_O_bonds": 0}, "structure_from_the_learned_potentials": {"cell_angstrom": [10.5, 10.5, 30.0], "elements": "O O O Si O O Si O O Si Si Si O O Si Si O Si O Si O Si Si Si O O Si O Si O O O Si Si O O Si O O Si O O Si O O O O O O O O O O Si O Si Si O O Si O O O O O O O O Si O O O O Hf Hf O O O O O O O O Hf Hf O O Hf O O O Hf O O O O Hf Hf O O O O Hf O Hf O O O Hf O Hf Hf O O O O O Hf Hf Hf O O O Hf Hf O O Hf O Hf O O O Hf O Hf O O O O Hf O Hf O Hg O Cs Cs Cs Hg O O Cs O Hg O O Hg", "tags": "01101111001111000100001000001101110101111011110100001100111001111000101021211221222121121211111111222211122221221211122112212211122222112112221111111111111111", "positions_angstrom": [[9.99, 1.163, 5.504], [7.135, 1.19, 11.117], [5.1, 8.115, 13.609], [6.334, 0.602, 7.294], [7.636, 6.354, 10.016], [10.343, 4.878, 12.656], [10.431, 3.492, 11.953], [9.836, 7.45, 11.464], [8.33, 4.993, 7.997], [7.31, 4.896, 9.261], [0.053, 1.785, 9.442], [3.87, 8.403, 9.919], [7.996, 9.107, 10.486], [1.331, 0.864, 9.871], [10.016, 8.405, 7.885], [2.273, 7.023, 7.114], [2.165, 5.665, 6.216], [5.65, 7.296, 12.367], [5.89, 4.426, 8.58], [10.462, 2.546, 6.293], [2.137, 4.033, 8.286], [7.879, 7.685, 6.071], [5.355, 4.322, 13.245], [8.198, 4.75, 6.38], [9.816, 9.944, 7.384], [5.176, 10.099, 6.742], [4.969, 8.501, 6.964], [7.59, 0.715, 6.276], [4.655, 5.331, 16.16], [5.407, 5.684, 12.361], [8.616, 7.689, 7.508], [9.065, 2.57, 12.314], [2.861, 3.271, 11.716], [8.235, 7.562, 11.006], [2.608, 6.528, 8.639], [0.047, 3.169, 10.305], [9.007, 10.452, 6.059], [3.44, 1.987, 10.897], [7.611, 3.729, 10.358], [7.84, 0.158, 10.035], [10.468, 8.488, 9.392], [3.49, 7.952, 6.52], [7.579, 2.699, 11.63], [7.276, 7.485, 12.302], [9.257, 0.874, 9.759], [5.51, 4.778, 14.791], [8.546, 9.016, 5.307], [1.434, 2.839, 12.391], [6.987, 0.029, 8.659], [0.841, 7.789, 7.164], [8.214, 6.169, 5.537], [1.482, 3.083, 5.933], [4.844, 7.815, 11.037], [2.67, 0.533, 10.75], [6.249, 7.796, 6.226], [5.566, 3.624, 7.182], [2.017, 5.18, 9.426], [2.757, 4.59, 10.733], [2.476, 10.384, 12.225], [2.477, 4.132, 6.701], [10.492, 2.224, 7.876], [3.223, 4.64, 16.173], [3.6, 10.005, 9.859], [2.224, 7.924, 10.636], [3.883, 3.702, 12.89], [5.664, 2.043, 7.494], [4.088, 3.887, 6.553], [4.992, 8.235, 8.553], [0.637, 7.442, 10.428], [6.736, 4.058, 6.133], [0.633, 5.886, 9.899], [9.41, 3.754, 5.95], [3.502, 0.346, 22.679], [8.73, 0.375, 20.508], [2.089, 5.602, 23.164], [7.654, 4.144, 18.944], [2.322, 8.994, 20.946], [8.71, 2.104, 24.643], [8.712, 9.1, 24.645], [2.351, 5.667, 21.084], [0.974, 0.353, 22.878], [6.225, 3.854, 22.879], [0.652, 9.104, 24.69], [6.402, 5.703, 19.178], [10.006, 0.352, 24.271], [2.45, 3.928, 19.075], [4.65, 2.0, 20.165], [2.09, 9.102, 23.164], [4.836, 5.379, 20.403], [8.711, 5.604, 24.646], [5.042, 7.475, 18.882], [8.873, 3.824, 20.443], [10.393, 4.065, 18.916], [7.569, 5.648, 21.026], [10.109, 5.606, 20.897], [4.39, 6.938, 16.121], [3.67, 7.352, 20.547], [3.708, 3.65, 20.608], [8.753, 7.347, 22.686], [3.46, 9.1, 24.637], [8.754, 0.348, 22.688], [0.651, 2.104, 24.692], [3.84, 8.557, 17.242], [2.405, 7.245, 18.982], [1.07, 5.626, 19.49], [6.226, 0.355, 22.878], [3.5, 3.85, 22.681], [0.972, 3.852, 22.876], [4.753, 7.352, 24.266], [1.944, 8.938, 17.04], [7.342, 9.104, 23.171], [2.088, 2.104, 23.163], [7.571, 9.042, 21.123], [5.899, 2.103, 24.692], [7.709, 2.137, 21.105], [10.353, 7.18, 18.91], [9.989, 9.902, 17.818], [4.753, 0.352, 24.264], [10.006, 3.852, 24.27], [0.943, 9.029, 18.84], [2.246, 2.143, 21.051], [0.975, 7.352, 22.878], [6.227, 7.354, 22.88], [1.135, 2.326, 18.953], [4.753, 3.852, 24.265], [5.9, 5.602, 24.693], [5.7, 5.051, 17.383], [6.203, 9.063, 19.568], [4.481, 10.004, 18.734], [7.34, 2.104, 23.17], [3.458, 2.101, 24.634], [3.46, 5.604, 24.635], [0.653, 5.602, 24.69], [10.006, 7.352, 24.27], [4.597, 9.743, 15.95], [9.021, 7.38, 20.544], [3.502, 7.348, 22.679], [1.918, 0.401, 19.15], [10.023, 9.221, 20.492], [8.751, 3.851, 22.688], [7.341, 5.603, 23.172], [5.9, 9.105, 24.692], [3.523, 0.272, 20.444], [6.516, 3.279, 12.732], [2.831, 2.399, 16.009], [7.563, 7.436, 19.071], [9.013, 4.565, 16.105], [2.199, 6.442, 13.794], [0.441, 0.047, 15.009], [8.36, 9.052, 16.866], [1.038, 2.239, 16.987], [7.435, 0.056, 19.031], [6.04, 1.939, 17.461], [9.976, 1.89, 20.031], [6.406, 8.549, 15.248], [4.862, 9.083, 21.04], [4.531, 1.927, 14.963], [3.797, 0.547, 13.692]]}, "structure_after_r2SCAN": {"cell_angstrom": [10.5, 10.5, 30.0], "elements": "O O O Si O O Si O O Si Si Si O O Si Si O Si O Si O Si Si Si O O Si O Si O O O Si Si O O Si O O Si O O Si O O O O O O O O O O Si O Si Si O O Si O O O O O O O O Si O O O O Hf Hf O O O O O O O O Hf Hf O O Hf O O O Hf O O O O Hf Hf O O O O Hf O Hf O O O Hf O Hf Hf O O O O O Hf Hf Hf O O O Hf Hf O O Hf O Hf O O O Hf O Hf O O O O Hf O Hf O Hg O Cs Cs Cs Hg O O Cs O Hg O O Hg", "tags": "01101111001111000100001000001101110101111011110100001100111001111000101021211221222121121211111111222211122221221211122112212211122222112112221111111111111111", "positions_angstrom": [[9.99, 1.163, 5.504], [7.111, 1.121, 11.099], [4.746, 7.65, 13.46], [6.334, 0.602, 7.294], [7.586, 6.34, 10.026], [10.201, 4.764, 12.587], [10.429, 3.378, 11.921], [9.768, 7.386, 11.49], [8.33, 4.993, 7.997], [7.31, 4.896, 9.261], [0.032, 1.708, 9.392], [3.793, 8.272, 9.836], [7.963, 9.066, 10.512], [1.296, 0.737, 9.637], [10.016, 8.405, 7.885], [2.273, 7.023, 7.114], [2.165, 5.665, 6.216], [5.529, 7.037, 12.197], [5.89, 4.426, 8.58], [10.462, 2.546, 6.293], [2.137, 4.033, 8.286], [7.879, 7.685, 6.071], [5.389, 4.119, 13.099], [8.198, 4.75, 6.38], [9.816, 9.944, 7.384], [5.176, 10.099, 6.742], [4.969, 8.501, 6.964], [7.59, 0.715, 6.276], [4.386, 4.862, 15.926], [5.511, 5.403, 12.119], [8.616, 7.689, 7.508], [9.102, 2.408, 12.246], [2.853, 3.168, 11.642], [8.171, 7.526, 11.025], [2.608, 6.528, 8.639], [0.109, 3.064, 10.29], [9.007, 10.452, 6.059], [3.335, 1.898, 10.752], [7.642, 3.695, 10.337], [7.827, 0.106, 10.027], [10.405, 8.44, 9.41], [3.49, 7.952, 6.52], [7.623, 2.61, 11.567], [7.138, 7.452, 12.299], [9.24, 0.823, 9.751], [5.481, 4.581, 14.654], [8.546, 9.016, 5.307], [1.452, 2.819, 12.405], [6.987, 0.029, 8.659], [0.841, 7.789, 7.164], [8.214, 6.169, 5.537], [1.482, 3.083, 5.933], [4.75, 7.566, 10.899], [2.572, 0.456, 10.573], [6.249, 7.796, 6.226], [5.566, 3.624, 7.182], [2.002, 5.162, 9.433], [2.736, 4.551, 10.746], [2.158, 10.368, 12.018], [2.477, 4.132, 6.701], [10.492, 2.224, 7.876], [3.065, 4.033, 15.585], [3.54, 9.875, 9.828], [2.146, 7.839, 10.654], [3.966, 3.428, 12.781], [5.664, 2.043, 7.494], [4.088, 3.887, 6.553], [4.992, 8.235, 8.553], [0.568, 7.388, 10.435], [6.736, 4.058, 6.133], [0.593, 5.837, 9.877], [9.41, 3.754, 5.95], [3.043, -0.115, 22.494], [8.267, -0.062, 20.386], [1.631, 5.141, 22.978], [7.25, 3.688, 18.75], [1.876, 8.494, 20.726], [8.252, 1.643, 24.458], [8.253, 8.639, 24.459], [1.921, 5.233, 20.873], [0.516, -0.108, 22.693], [5.767, 3.393, 22.694], [0.194, 8.642, 24.505], [5.998, 5.222, 19.046], [9.547, -0.109, 24.085], [2.028, 3.482, 18.85], [4.176, 1.535, 19.951], [1.632, 8.641, 22.979], [4.41, 4.889, 20.244], [8.252, 5.143, 24.46], [4.658, 6.968, 18.792], [8.428, 3.365, 20.279], [9.964, 3.618, 18.782], [7.141, 5.212, 20.818], [9.682, 5.185, 20.712], [4.028, 6.473, 15.94], [3.257, 6.89, 20.437], [3.263, 3.194, 20.418], [8.295, 6.886, 22.501], [3.002, 8.639, 24.452], [8.295, -0.113, 22.502], [0.193, 1.642, 24.506], [3.515, 7.893, 17.286], [2.1, 6.849, 18.706], [0.624, 5.165, 19.316], [5.768, -0.106, 22.693], [3.042, 3.389, 22.495], [0.514, 3.391, 22.69], [4.295, 6.891, 24.08], [1.75, 8.52, 16.802], [6.883, 8.642, 22.986], [1.63, 1.642, 22.978], [7.143, 8.576, 20.921], [5.441, 1.642, 24.507], [7.235, 1.692, 20.908], [9.991, 6.733, 18.716], [9.673, 9.24, 17.316], [4.294, -0.11, 24.079], [9.547, 3.391, 24.084], [0.61, 8.537, 18.6], [1.774, 1.703, 20.838], [0.517, 6.891, 22.692], [5.768, 6.893, 22.695], [0.668, 1.87, 18.829], [4.295, 3.391, 24.079], [5.442, 5.141, 24.507], [5.209, 4.559, 17.272], [5.782, 8.636, 19.382], [3.942, 9.495, 18.656], [6.882, 1.643, 22.985], [3.0, 1.64, 24.449], [3.002, 5.143, 24.45], [0.195, 5.14, 24.505], [9.547, 6.891, 24.084], [5.332, 9.115, 16.676], [8.618, 6.95, 20.364], [3.044, 6.887, 22.494], [1.411, -0.063, 18.981], [9.584, 8.817, 20.14], [8.292, 3.39, 22.502], [6.882, 5.142, 22.987], [5.442, 8.644, 24.506], [3.023, -0.156, 20.297], [6.614, 3.116, 12.746], [2.45, 2.008, 16.17], [7.174, 6.986, 18.845], [8.915, 3.878, 15.766], [1.864, 6.272, 13.716], [0.006, -0.401, 14.82], [7.872, 8.406, 16.926], [0.462, 1.744, 16.854], [7.074, -0.443, 18.817], [5.818, 1.554, 17.324], [9.5, 1.428, 19.85], [6.042, 7.725, 15.118], [4.443, 8.628, 20.88], [3.946, 0.661, 15.393], [3.273, 0.236, 13.636]]}, "run_times": ["melt and quench of 2 cells with the learned potential PET-MAD, 64 runs (158 atoms): 2,548 to 8,130 s each on 4 vCPUs (AMD EPYC, Intel Xeon).", "r²SCAN relaxation, 119 runs (158 atoms): 164 to 1,508 s each on 16 vCPUs (AMD EPYC, Intel Xeon).", "HSE06 single point, 3 runs (158 atoms): 474 to 675 s each on 16 vCPUs (AMD EPYC)."]}